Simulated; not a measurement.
{"formula": "Y5PtGa2", "space_group": "I4/mcm", "property": "plasma frequency and Fermi velocity", "method": {"name": "r²SCAN", "program": "The DFT code and BoltzTraP2 26.3.1", "known_error": "In our tests on 28 metals, its plasma frequencies missed the measured ones by 13% in the median and were mostly too high, most of all in the magnets Fe and FeSn, at 1.7 and 2.6 times the measured."}, "notes": ["BoltzTraP2 interpolated the bands from 330 irreducible k-points. The sums over the Fermi surface are at 300 K, without spin–orbit coupling. The plasma frequency is Drude's, unscreened. All electrons are taken to have one mean free path λ, which isn't calculated. Correlations that make electrons heavier are left out."], "values": {"plasma_frequency_eV": 1.89, "rms_fermi_velocity_1e5_m_per_s": 2.17, "resistivity_times_mean_free_path_1e-16_ohm_m2": 32.4, "lowest_plasma_frequency_eV": 1.49, "highest_plasma_frequency_eV": 2.06, "resistivity_times_mean_free_path_along_best_axis_1e-16_ohm_m2": 28.5, "resistivity_times_mean_free_path_along_worst_axis_1e-16_ohm_m2": 44.7}, "structure": {"cell": {"a": 7.41, "c": 14.65}, "sites": [["Y", "4c", 0, 0, 0], ["Y", "16l", 0.1738, 0.6738, 0.1483], ["Pt", "4a", 0, 0, 0.25], ["Ga", "8h", 0.38, 0.88, 0]], "relaxed_in": "r²SCAN", "starting_structure": "a calculated one from the Alexandria database"}, "ground_state": {"method": "r²SCAN", "program": "dft", "energy_above_hull_meV_per_atom": 61, "magnetic_order": "none"}, "notes_on_the_results": {"notes": ["The plasma frequency is 2.06 eV in the ab plane and 1.49 along c, with a root mean square of 1.89. On their own k-mesh, these sums have 0.73 states per eV and atom at the Fermi level.", "The resistivity times λ is 28.5 × 10⁻¹⁶ Ω m² in the ab plane and 44.7 along c, with a harmonic mean of 32.4."]}, "run_times": {"this_property": ["r²SCAN single point with band energies, 7 runs (16 atoms, 147 k-points): from 15 s (bands at 27 k-points) to 1.9 min (bands at 320 k-points) on 16 vCPUs, summing to 5.4 min.", "BoltzTraP2, band interpolation and Boltzmann transport, 4 runs (16 atoms): from 2 s (9 bands, 27 irreducible k-points) to 4 s (10 bands, 148 irreducible k-points) on 4 vCPUs (Intel Xeon), summing to 13 s.", "Together these used 88 vCPU-minutes."]}}